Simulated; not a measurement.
{"formula": "Y2Sc4Te9", "space_group": "P-3c1", "property": "orbital make-up of the electronic states", "method": {"name": "r²SCAN+rVV10, with Löwdin's projections of the states", "program": "our DFT code", "known_error": "In our tests on 61 crystals, our DFT code and VASP agreed within 0.05 eV on a centre and 1 point on a share nine times in ten, but another choice of orbitals often changes a share by 10 to 60% of itself, and typically moves a centre by 0.1 eV, or by 0.3 for an early metal's d and 0.7 for a metal's p."}, "notes": ["Our DFT code projects the states on free atoms' orbitals, made orthogonal by Löwdin's method, and our own script averages over energy, so counts and shares are approximate.", "A shell's centre is the mean energy of the middle 80% of its filled states, over all its element's atoms, and its marks are the means around their 10% and 90% points. Its count includes its share of the bonds, so a formally empty shell has one too.", "Energies are from the valence-band top, and states are counted down to −17 eV. A shell may have gaps between its marks, so its centre is a mean and needn't be a level. Weight in a distant band can pull a mark far out, and the centre too.", "The shares of the highest filled and the lowest empty state are means over any states that are degenerate with them. Those within 0.3 eV can differ, since a flatter band nearby can outweigh that state.", "The rest of the states lies in shells that aren't named, such as most elements' outer s, or in no orbital, as between the atoms. Most metals' empty p shells aren't projected on, so their neighbours' counts and shares take in part of that weight.", "The d shells of Y and Sc are wide enough to take in part of the neighbours' states, so their weight in the filled states can be too high.", "These states are calculated without spin–orbit coupling, which would split Te 5p.", "The remaining notes are on the crystal's structure and ground state.", "Without spin–orbit coupling, a narrow gap in r²SCAN+rVV10 of a compound of Sb, Te, Hg or Tl can be too wide as well as too narrow.", "With spin–orbit coupling a gap in r²SCAN+rVV10 is usually too narrow, so it needn't be nearer the real one than the gap without."], "caution": "The crystal's structure or ground state is in some doubt; see the notes after the results.", "structure": {"cell": {"a": 7.372, "c": 20.285}, "sites": [["Y", "4c", 0, 0, 0.1568], ["Sc", "4d", "1/3", "2/3", 0.0065], ["Sc", "4d", "1/3", "2/3", 0.3267], ["Te", "6f", 0.3308, 0, 0.25], ["Te", "12g", 0.014, 0.361, 0.9178]], "relaxed_in": "r²SCAN+rVV10", "starting_structure": "a calculated one from the Alexandria database"}, "values": {"filled_shells": {"Y 4d": {"electrons_per_atom": 1.8, "centre_eV": null, "lower_mark_eV": null, "upper_mark_eV": -1.1}, "Sc 3d": {"electrons_per_atom": 1.7, "centre_eV": -2.4, "lower_mark_eV": null, "upper_mark_eV": -1.1}, "Te 5s": {"electrons_per_atom": 1.7, "centre_eV": -10.78, "lower_mark_eV": -11.3, "upper_mark_eV": -10.2}, "Te 5p": {"electrons_per_atom": 4.7, "centre_eV": -2.35, "lower_mark_eV": -3.9, "upper_mark_eV": -0.9}}, "shares_within_0.3_eV_of_the_valence_band_top_percent": {"Te 5p": 89, "Sc 3d": 6, "Y 4d": 2, "the rest": 2}, "shares_within_0.3_eV_of_the_conduction_band_bottom_percent": {"Sc 3d": 71, "Y 4d": 18, "Te 5p": 6, "the rest": 5}, "shares_of_the_highest_filled_state_percent": {"Te 5p": 96, "Sc 3d": 1, "Y 4d": 1, "the rest": 2}, "shares_of_the_lowest_empty_state_percent": {"Sc 3d": 61, "Y 4d": 22, "Te 5p": 7, "the rest": 9}}, "ground_state": {"method": "r²SCAN+rVV10", "program": "our DFT code", "energy_above_hull_meV_per_atom": 52, "magnetic_order": "none"}, "notes_on_the_results": {"notes": ["Part of Y 4d lies far down, among the s bands, which pull its lower mark down to −9.4 eV, and can pull its centre too, which comes out at −3.02 eV, so neither is given as a value.", "Part of Sc 3d lies far down, among the s bands, which pull its lower mark down to −6.8 eV, so that isn't given as a value.", "The remaining notes are on the crystal's structure and ground state.", "The ground state's band edges weren't searched for again with spin–orbit coupling, so its gap with that may be too wide."]}, "run_times": {"this_property": ["Our DFT code, r²SCAN+rVV10 single point with density of states (30 atoms, 75 k-points, 243-point k-mesh for the density of states): 1.7 min on 16 vCPUs (AMD EPYC)."]}}